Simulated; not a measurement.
{"formula": "GaAlO2", "space_group": "R-3m", "property": "Seebeck coefficient against doping and temperature", "of": {"carriers": "electrons"}, "method": {"name": "Boltzmann equation at a constant relaxation time, on r²SCAN's bands with spin–orbit coupling", "program": "The DFT code and BoltzTraP2 26.3.1", "known_error": "In our tests on six undoped semimetals at 300 K, it had the wrong sign in four, and missed the measured coefficients by 9 to 177 μV/K. In later tests with the DFT code on ScAs and WSi₂, whose bands overlap by over 1 eV, it had the right signs, and missed their small coefficients by up to 7 μV/K. In our tests on 18 doped crystals with gaps under 1 eV in r²SCAN, it missed 76 measured coefficients by 24 μV/K in the median, and nine in ten by under 100."}, "notes": ["BoltzTraP2 interpolated the bands from 519 k-points that symmetry leaves distinct, and misses further points near the edges by about 3 meV.", "Each mass is that of one parabolic band with as many electrons and the same conductivity or Seebeck coefficient. Those are of the electrons alone, and count the undoped crystal's own among them.", "The values without an axis are for grains of all orientations side by side.", "While one sign of carrier conducts, the coefficient depends on how the relaxation time changes with energy, and not on its length. The second set of values has scattering in proportion to the density of states, which in doped crystals missed measurements by more, nearly always falling short, and sometimes had the wrong sign. Among undoped semimetals it had the measured sign in CoSi, NbP, NbAs, TaAs and ScAs, but on r²SCAN's bands not in Fe₂VAl.", "Doping only moves the Fermi level in the static crystal's bands, which is crude at 10²¹ per cm³. Phonon drag and polarons are left out, and whether the crystal can be so doped or so heated isn't calculated."], "caution": "Some of these results are doubtful; see the notes after them.", "values": {"net_doping_per_cm3": [1e+18, 1e+19, 1e+20, 1e+21], "seebeck_coefficient_microvolt_per_K": {"300 K": [71, 61, -73, -46], "600 K": [55, 48, -44, -89], "900 K": [33, 28, -33, -122]}, "seebeck_coefficient_with_scattering_by_density_of_states_microvolt_per_K": {"300 K": [114, 122, 57, -22], "600 K": [95, 99, 111, -35], "900 K": [79, 82, 97, -24]}, "seebeck_coefficient_by_axis_microvolt_per_K": {"a": {"300 K": [79, 71, -66, -48], "600 K": [63, 57, -32, -92], "900 K": [41, 36, -23, -126]}, "c": {"300 K": [-156, -158, -116, -27], "600 K": [-208, -206, -172, -54], "900 K": [-228, -226, -199, -79]}}, "conductivity_over_relaxation_time_1e18_per_ohm_m_s": {"300 K": [11, 10, 11, 96], "600 K": [20, 19, 17, 94], "900 K": [28, 28, 26, 92]}, "conductivity_over_relaxation_time_by_axis_1e18_per_ohm_m_s": {"a": {"300 K": [16, 14, 14, 130], "600 K": [28, 27, 24, 130], "900 K": [41, 41, 37, 130]}, "c": {"300 K": [1.2, 1.4, 4.2, 27], "600 K": [1.9, 2.1, 4.4, 25], "900 K": [2.6, 2.8, 4.6, 23]}}, "undoped_seebeck_coefficient_microvolt_per_K": {"300 K": 72, "600 K": 55, "900 K": 33}, "undoped_seebeck_coefficient_with_scattering_by_density_of_states_microvolt_per_K": {"300 K": 113, "600 K": 94, "900 K": 79}, "undoped_seebeck_coefficient_by_axis_microvolt_per_K": {"a": {"300 K": 80, "600 K": 64, "900 K": 41}, "c": {"300 K": -156, "600 K": -209, "900 K": -228}}, "undoped_conductivity_over_relaxation_time_1e18_per_ohm_m_s": {"300 K": 11, "600 K": 20, "900 K": 28}, "undoped_conductivity_over_relaxation_time_by_axis_1e18_per_ohm_m_s": {"a": {"300 K": 16, "600 K": 29, "900 K": 41}, "c": {"300 K": 1.2, "600 K": 1.9, "900 K": 2.6}}, "undoped_carriers_of_each_sign_per_cm3": {"300 K": 1.9e+19, "600 K": 4e+19, "900 K": 6.9e+19}, "fermi_level_above_the_conduction_band_bottom_eV": {"300 K": [0.0, 0.0, 0.06, 0.29], "600 K": [-0.03, -0.02, 0.04, 0.28], "900 K": [-0.06, -0.05, 0.01, 0.25]}, "conductivity_mass_in_electron_masses": {"300 K": [0.32, 0.32, 0.32, 0.29], "600 K": [0.32, 0.32, 0.32, 0.3], "900 K": [0.31, 0.31, 0.31, 0.31]}, "seebeck_mass_in_electron_masses": {"300 K": [1.1, 1.1, 1.1, 1.6], "600 K": [1.2, 1.2, 1.3, 1.6], "900 K": [1.4, 1.4, 1.4, 1.6]}, "highest_power_factor_over_relaxation_time_1e10_W_per_m_K2_s": {"300 K": 23, "600 K": 74, "900 K": 140}, "doping_at_that_power_factor_per_cm3": {"300 K": 7e+20, "600 K": 1e+21, "900 K": 1e+21}, "seebeck_coefficient_at_that_power_factor_microvolt_per_K": {"300 K": -59, "600 K": -89, "900 K": -122}, "with_a_coefficient_of_at_least_100_microvolt_per_K": {"highest_power_factor_over_relaxation_time_1e10_W_per_m_K2_s": {"600 K": 72}, "doping_at_that_power_factor_per_cm3": {"600 K": 8e+20}, "seebeck_coefficient_at_that_power_factor_microvolt_per_K": {"600 K": -101}}, "overlap_of_these_bands_eV": 0.05}, "structure": {"cell": {"a": 2.801, "c": 18.183}, "sites": [["Ga", "3a", 0, 0, 0], ["Al", "3b", 0, 0, 0.5], ["O", "6c", 0, 0, 0.1128]], "relaxed_in": "r²SCAN", "starting_structure": "a calculated one from the Alexandria database"}, "ground_state": {"method": "r²SCAN", "program": "dft", "energy_above_hull_meV_per_atom": 97, "magnetic_order": "none"}, "notes_on_the_results": {"notes": ["The undoped crystal's own electrons and holes change the coefficient by 10 μV/K or more up to 10²⁰ per cm³ at 300 K, up to 10²⁰ at 600 K and up to 10²⁰ at 900 K, and the second set's often at heavier doping and lower temperature too. Those values, of which some even have their sign reversed, hang on the overlap, and on giving electrons and holes the same relaxation time. r²SCAN can close a real gap. HSE06 gives these bands a gap of 0.08 eV.", "The bands have an overlap of 0.05 eV, against an overlap of 0.11 eV without spin–orbit coupling. A narrow gap or an overlap can change much with the method, and these results with it.", "Within 0.3 eV of their bottom, the conduction bands have minima at the zone-boundary point k = (0.5, 0, 0.5) (3 valleys), at a point near k = (0.32, 0.34, 1) (6 valleys, 0.18 eV higher) and at a point near k = (0.33, 0.34, 0.53) (6 valleys, 0.19 eV higher). Here k is in the reciprocal axes of the conventional cell. Valleys with a barrier of under 15 meV between them count as one.", "If the real crystal has a gap, even HSE06 may leave it too narrow or closed, since the structure was relaxed without one, which can move the bonds that set it.", "The undoped values hang on the overlap, and the coefficient above all on the assumption that electrons and holes have the same relaxation time.", "The highest power factor is sought among the dopings of 10¹⁷ to 10²¹ per cm³ that give the coefficient the carriers' own sign, and leave the Fermi level within 0.5 eV of the overlap. At 600 and 900 K it is still rising at one of those limits. At 300 and 600 K its coefficient is under 100 μV/K in size, so the carriers' own conduction of heat would leave a poor thermoelectric.", "The remaining notes are on the crystal's structure and ground state.", "The ground state's bands, in r²SCAN, touch or overlap only slightly, and that functional can close a real gap."]}, "run_times": {"this_property": ["r²SCAN+SOC single point with band energies (4 atoms, 400 k-points, bands at 104 k-points): 7 s on 4 vCPUs (AMD EPYC).", "r²SCAN+SOC single point with band energies, 2 runs (4 atoms, 400 k-points): 7 s (bands at 190 k-points) and 9 s (bands at 261 k-points) on 16 vCPUs (AMD EPYC).", "BoltzTraP2, band interpolation and Boltzmann transport (4 atoms, 2 bands, 519 irreducible k-points): 8 s on 4 vCPUs (Intel Xeon).", "BoltzTraP2, band interpolation and search for valleys (4 atoms, 2 bands, 519 irreducible k-points): 8 s on 4 vCPUs (Intel Xeon).", "Together these used 5.8 vCPU-minutes."]}}